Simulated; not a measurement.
{"formula": "In7GeIrO8", "space_group": "F-43m", "property": "Raman spectrum", "method": {"name": "harmonic modes at Γ, from force constants, Born charges and Raman tensors by perturbation theory in r²SCAN, with Placzek's formula for a powder's areas at 532 nm and 300 K, off resonance", "program": "The DFT code, with our own scripts for the modes, their symmetries and their areas", "known_error": "In our tests on 40 insulators, half of 110 measured Raman lines were met within 1.4%, and nine in ten within 7%; the line of largest area was the one that is measured strongest in 8 of 10 crystals (whose spectra we took from memory), and no efficiency was set against a measured one."}, "notes": ["Strongest means of largest area. Widths aren't calculated, and a narrow line may stand taller.", "Only a few kinds of bond are examined in naming a mode's motion, so it may also stretch others.", "Polar modes are given at their transverse frequencies, with only the Raman area that is scattered within about 15 cm⁻¹ of those. Their longitudinal and oblique waves scatter at other frequencies, and are left out of the lines, the total and the shares.", "The values leave out spin–orbit coupling.", "The remaining notes are on the crystal's structure and ground state.", "The gap of an oxide of Zn, Cd, In or tetravalent Sn in r²SCAN is often half the real one."], "caution": "Some of these results are doubtful; see the notes after them.", "values": {"lines_allowed_by_symmetry": 15, "strongest_line_cm-1": 246, "strongest_line_percent_of_area": 47, "strongest_line_efficiency_1e-9_per_cm_per_sr": 5700, "total_efficiency_1e-9_per_cm_per_sr": 12000, "lines": [{"frequency_cm-1": 84, "symmetry": "T2", "area_percent_of_strongest": 43, "kinetic_energy_and_motion": "In 86%"}, {"frequency_cm-1": 123, "symmetry": "T2", "area_percent_of_strongest": "<1", "kinetic_energy_and_motion": "In 63%, Ir 27%"}, {"frequency_cm-1": 178, "symmetry": "E", "area_percent_of_strongest": 2, "kinetic_energy_and_motion": "In 97%"}, {"frequency_cm-1": 187, "symmetry": "T2", "area_percent_of_strongest": 3, "kinetic_energy_and_motion": "Ge 48%, O 30%, In 22%; shifts GeO₄ groups"}, {"frequency_cm-1": 196, "symmetry": "T2", "area_percent_of_strongest": "<1", "kinetic_energy_and_motion": "In 87%"}, {"frequency_cm-1": 244, "symmetry": "T2", "area_percent_of_strongest": "<1", "kinetic_energy_and_motion": "In 60%, Ir 39%"}, {"frequency_cm-1": 246, "symmetry": "A1", "area_percent_of_strongest": 100, "kinetic_energy_and_motion": "In 100%"}, {"frequency_cm-1": 333, "symmetry": "E", "area_percent_of_strongest": "<1", "kinetic_energy_and_motion": "O 100%; bends GeO₄ groups"}, {"frequency_cm-1": 364, "symmetry": "T2", "area_percent_of_strongest": 2, "kinetic_energy_and_motion": "O 77%, Ge 17%; bends GeO₄ groups"}, {"frequency_cm-1": 401, "symmetry": "T2", "area_percent_of_strongest": 12, "kinetic_energy_and_motion": "O 97%; stretches In–O"}, {"frequency_cm-1": 434, "symmetry": "T2", "area_percent_of_strongest": "<1", "kinetic_energy_and_motion": "O 91%; stretches In–O"}, {"frequency_cm-1": 437, "symmetry": "E", "area_percent_of_strongest": 10, "kinetic_energy_and_motion": "O 98%; stretches In–O"}, {"frequency_cm-1": 497, "symmetry": "A1", "area_percent_of_strongest": 36, "kinetic_energy_and_motion": "O 100%; stretches In–O"}, {"frequency_cm-1": 655, "symmetry": "T2", "area_percent_of_strongest": "<1", "kinetic_energy_and_motion": "O 83%, Ge 17%; stretches Ge–O antisymmetrically"}, {"frequency_cm-1": 708, "symmetry": "A1", "area_percent_of_strongest": 4, "kinetic_energy_and_motion": "O 100%; stretches Ge–O symmetrically"}], "optical_modes_by_where_symmetry_allows_them": {"Raman": "3A1 + 3E", "Raman and infrared": "9T2", "neither Raman nor infrared": "4T1"}, "mean_electronic_permittivity": 6.87}, "structure": {"cell": {"a": 10.162}, "sites": [["In", "4a", 0, 0, 0], ["In", "24g", 0.5007, 0.25, 0.25], ["Ge", "4b", 0.5, 0.5, 0.5], ["Ir", "4c", 0.25, 0.25, 0.25], ["O", "16e", 0.6011, 0.6011, 0.6011], ["O", "16e", 0.8796, 0.8796, 0.8796]], "relaxed_in": "r²SCAN", "starting_structure": "a calculated one from the Materials Project"}, "ground_state": {"method": "r²SCAN", "program": "dft", "energy_above_hull_meV_per_atom": 0, "magnetic_order": "none"}, "notes_on_the_results": {"notes": ["In the vibration at 246 cm⁻¹, with the largest move of an atom taken as 0.1 Å, the first-order changes of length include 0.00 to +0.06 Å for In–O (2.12 to 2.37 Å long, and changing most at 2.22) and −0.10 Å for Ir–In (2.55 Å long).", "For the three strongest lines, the sites with at least 15% of the kinetic energy are: In2 (100%) in the A1 line at 246 cm⁻¹; In1 (51%) and In2 (35%) in the T2 line at 84 cm⁻¹; O2 (98%) in the A1 line at 497 cm⁻¹. An element's sites are numbered in the structure's order.", "With a least direct gap of only 0.85 eV in r²SCAN, the Raman strengths are rough, and in our test a gap of 1.2 eV gave ZnO the wrong strongest line. They grow fast as a gap narrows, so any error in the gap shows in them, and a laser of 2.33 eV that is near the real gap, or above it, gives other strengths, by resonance.", "A separate calculation of its harmonic spectrum, by frozen waves, found no imaginary mode at its own wavevectors."]}, "run_times": {"this_property": ["r²SCAN DFPT Γ-point phonons, permittivity and Born charges with their ground state (17 atoms, 5×5×5 k-mesh, further k-points of its own for the field's response): 2.2 min on 16 vCPUs (AMD EPYC).", "r²SCAN DFPT Raman tensors and χ⁽²⁾ with their ground state (17 atoms, 4×4×4 k-mesh, 8×8×8 k-mesh for the density and further k-points of its own for the field's response): 8.4 min on 16 vCPUs (AMD EPYC).", "Together these used 2.9 vCPU-hours."]}}